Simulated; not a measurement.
{"material": "amorphous Ta₆₂Si₂₃B₈Ni₇", "nominal_atomic_percent": {"B": 8.0, "Ni": 7.0, "Si": 23.0, "Ta": 62.0}, "how_its_cells_were_made": "The learned potential PET-MAD-S 1.6 cooled 6 melts of about 100 atoms (starting temperature 4500 K) at 120 K/ps, with its pressure corrected to DFT's, to 45% of their starting temperature, and then to 300 K in a few ps. VASP, in r²SCAN at one k-point, without spin, then relaxed each glass's atoms and volume at 0 K. So fast a quench leaves more disorder than a real glass has, and the composition may really crystallise or unmix.", "cell": "Number 6 of 6. One cell's values scatter about the glass's.", "atoms_in_the_cell": {"B": 8, "Ni": 7, "Si": 23, "Ta": 62}, "structure": {"method": "A learned potential's quench, relaxed in r²SCAN by VASP.", "cubic_cell_side_angstrom": 11.624, "positions_angstrom": {"B": [[10.13, 7.2, 9.36], [3.92, 8.28, 6.82], [5.02, 3.08, 9.66], [7.74, 4.58, 6.61], [5.82, 5.34, 6.38], [3.74, 0.61, 1.49], [11.22, 0.23, 3.09], [10.25, 10.49, 8.83]], "Ni": [[4.95, 6.54, 7.74], [2.81, 5.36, 3.32], [7.57, 9.24, 2.87], [7.92, 4.58, 1.71], [11.19, 5.59, 9.96], [9.31, 10.64, 5.76], [1.44, 0.06, 2.31]], "Si": [[6.6, 10.9, 10.2], [11.34, 7.54, 4.84], [2.39, 10.72, 5.66], [3.23, 4.61, 0.96], [6.53, 11.15, 3.78], [9.23, 8.89, 4.41], [6.52, 2.51, 1.33], [7.2, 7.1, 7.68], [8.49, 8.68, 0.87], [4.73, 6.51, 3.62], [1.1, 4.65, 1.93], [5.33, 8.9, 2.95], [9.73, 1.33, 9.84], [3.68, 8.75, 10.57], [3.52, 3.57, 4.77], [1.37, 1.09, 7.46], [0.25, 10.46, 7.38], [10.05, 1.05, 4.65], [1.75, 9.54, 2.59], [7.43, 9.46, 6.56], [9.41, 4.5, 3.42], [1.66, 4.71, 8.9], [2.07, 0.92, 0.13]], "Ta": [[0.22, 8.71, 9.26], [9.16, 5.48, 8.19], [6.56, 4.53, 8.7], [3.8, 4.99, 10.15], [10.51, 5.05, 0.97], [10.79, 9.58, 2.1], [9.22, 10.79, 11.15], [1.41, 3.5, 6.45], [6.12, 3.1, 5.86], [3.95, 7.08, 1.14], [4.95, 1.72, 3.38], [9.97, 8.52, 7.12], [0.15, 5.08, 4.26], [6.16, 4.58, 11.49], [0.09, 5.96, 7.13], [0.86, 7.23, 2.35], [8.33, 2.56, 7.92], [3.02, 6.11, 5.88], [6.17, 11.61, 1.21], [1.38, 9.59, 11.62], [11.18, 0.62, 0.71], [7.83, 2.31, 3.5], [11.23, 3.18, 8.61], [8.96, 2.11, 0.83], [10.7, 7.8, 11.62], [9.84, 3.51, 5.81], [6.66, 6.88, 1.88], [2.43, 2.47, 2.46], [5.18, 4.25, 2.6], [0.04, 10.24, 4.69], [10.44, 0.86, 7.17], [5.89, 7.68, 5.52], [7.53, 0.79, 5.8], [1.56, 6.48, 11.31], [2.79, 2.13, 9.26], [8.13, 11.26, 8.25], [2.9, 10.46, 8.29], [8.33, 8.72, 9.54], [1.12, 1.32, 4.73], [0.55, 0.09, 9.71], [6.01, 9.07, 0.2], [5.02, 10.44, 5.92], [3.14, 8.4, 4.36], [7.05, 5.23, 4.3], [3.8, 10.98, 3.4], [9.48, 6.98, 2.67], [8.36, 6.35, 11.18], [4.05, 3.99, 7.49], [5.42, 1.19, 8.27], [8.97, 11.52, 2.68], [4.1, 11.28, 10.77], [7.0, 1.77, 10.43], [1.07, 3.37, 11.27], [2.74, 7.21, 8.68], [9.12, 3.84, 10.36], [3.64, 1.28, 6.2], [9.12, 6.31, 5.55], [4.24, 2.41, 0.15], [5.79, 7.01, 10.18], [1.47, 8.45, 6.62], [5.43, 9.21, 8.51], [11.08, 2.59, 2.66]]}}, "density": {"method": "The volume that VASP's r²SCAN gave after the learned potential's quench.", "known_error": "Against 31 measured amorphous metals it was 3% high on average, and its root-mean-square error in a change was 9%.", "g_per_cm3": 13.1}, "resistivity": {"method": "Calculated by the Kubo–Greenwood formula, in r²SCAN without spin, by our plane-wave PAW DFT code, at 500 eV on a shifted 3×3×3 mesh. The formula's delta function is broadened to a half-width of 0.1 eV at 1/e of its height. The conductivity is averaged over the axes. The structure is VASP's relaxed one, with no thermal motion, so the temperature enters only by the Fermi function. Spin–orbit coupling, localisation beyond the cell, and a real sample's impurities, voids and surfaces are left out.", "known_error": "It narrowly missed our bar on 93 measured amorphous metals with under 40% of Mn, Fe and Co. It was about 10% low on average, and the root-mean-square error of the logarithm was 26% (32% among films), against 53% for one constant. By a split made afterwards, the 71 that are based on transition metals give 21% against 28%, with 83% of clearly different pairs in the right order, where our bar is 85%. All ten that measure over 300 µΩ cm came out at 0.4 to 0.7 of that. Only one of the 93 held nitrogen, and none was a boride or phosphide of an early transition metal.", "cautions": ["Some of these results are doubtful; see the notes after them."], "at_300_k_microohm_cm": 220.0, "at_other_broadenings_microohm_cm": {"0.05 eV": 242.0, "0.2 eV": 193.0, "0.4 eV": 178.0}, "notes_on_the_results": {"cautions": ["In this cell, the program found no broadening at which the conductivity is level at 300 K.", "The ten checked alloys that were calculated at over 200 µΩ cm came out at 0.5 to 1.4 of their measured values, and mostly too low."]}}, "density_of_states": {"method": "Our sums over the same levels, in r²SCAN without spin, by our plane-wave PAW DFT code, each broadened by exp(−x²/s²) with s = 0.15 eV, and counting both spins.", "known_error": "It wasn't checked against measurements. A measured Sommerfeld coefficient is larger than the bare one, by the electrons' coupling to vibrations and spins.", "at_the_fermi_level_per_ev_and_atom": 0.5}, "run_times": ["r²SCAN ground state and Kubo–Greenwood sums in our DFT code (100 atoms): 225 s on 16 vCPUs (AMD EPYC)."]}